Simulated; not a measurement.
{"formula": "Ti6Al2O", "space_group": "P-3m1", "property": "electric field gradients and quadrupole couplings", "method": {"name": "r²SCAN", "program": "dft", "known_error": "In our tests on 74 crystals, 83 quadrupole couplings of various elements lay typically 10% from the measured ones, and within 25% four times in five, though small ones can be far off."}, "notes": ["The gradients are for atoms at rest. Vzz is the tensor's principal value of largest size. A coupling is the size of eQVzz/h, for the isotope's tabulated quadrupole moment Q (Stone, IAEA, INDC(NDS)-0833, 2021)."], "caution": "Some of these results are doubtful; see the notes after them.", "values": {"sites": {"Ti": {"Vzz_1e21_V_per_m2": -3.81, "asymmetry": 0.32, "isotope": "49Ti", "quadrupole_coupling_size_MHz": 22.7, "highest_NQR_line_MHz": 4.83}, "Al": {"Vzz_1e21_V_per_m2": -0.34, "asymmetry": 0.0, "Vzz_axis": "along c", "isotope": "27Al", "quadrupole_coupling_size_MHz": 1.2, "highest_NQR_line_MHz": 0.361}, "O": {"Vzz_1e21_V_per_m2": -0.84, "asymmetry": 0.0, "isotope": "17O", "quadrupole_coupling_size_MHz": 0.522, "highest_NQR_line_MHz": 0.157}}}, "structure": {"cell": {"a": 5.777, "c": 4.671}, "sites": [["Ti", "6i", 0.1696, 0.8304, 0.2627], ["Al", "2d", "1/3", "2/3", 0.7553], ["O", "1a", 0, 0, 0]], "relaxed_in": "r²SCAN", "starting_structure": "a guess, made by putting other elements into another crystal's structure, and relaxing or resizing it with learned potentials"}, "ground_state": {"method": "r²SCAN", "program": "dft", "energy_above_hull_meV_per_atom": 0, "magnetic_order": "none"}, "notes_on_the_results": {"notes": ["By Löwdin's projections, Al's p orbital along the axis of Vzz holds 0.97 electrons, and the two across it 0.92 each on average. These counts move charge from anions to cations, so they compare only between sites with like neighbours, and to about 0.03 electron. In our tests an imbalance of under 0.2 electron followed the gradient poorly.", "At Ti and O, a coarser mesh of k-points may change the gradient by up to a quarter, or by 0.04 × 10²¹ V/m² where it is small.", "The remaining notes are on the crystal's structure and ground state.", "Learned potentials relaxed some other structures of this formula and put them higher, and DFT didn't calculate them, so one may still be lower."]}, "run_times": {"this_property": ["r²SCAN single point with electric field gradients, 2 runs (9 atoms): 7 s (1,694 k-points) and 10 s (3,456 k-points) on 16 vCPUs (AMD EPYC).", "r²SCAN single point (9 atoms, 825 k-points): 13 s on 4 vCPUs (AMD EPYC).", "Together these used 5.4 vCPU-minutes."]}}